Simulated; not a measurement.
{"material": "amorphous Ge₂₆S₅₈Te₁₆", "nominal_atomic_percent": {"Ge": 26.0, "S": 58.0, "Te": 16.0}, "how_its_cells_were_made": "A learned potential (a NEP) cooled 6 melts of about 100 atoms (starting temperature 1200 K) at 0.7 K/ps, under 0.3 GPa, and another, PET-MAD, annealed them. VASP, in r²SCAN+rVV10 without spin, then relaxed each glass's atoms and volume at 0 K. The melts were cooled under a load, which was chosen to bring six trial glasses near their measured densities. So fast a quench leaves more disorder than a real glass has, and the composition may really crystallise or unmix.", "cell": "Number 2 of 6. One cell's values scatter about the glass's.", "atoms_in_the_cell": {"Ge": 26, "S": 58, "Te": 16}, "structure": {"method": "A learned potential's quench, last relaxed in r²SCAN+rVV10 by our DFT code.", "cubic_cell_side_angstrom": 14.351, "positions_angstrom": {"Ge": [[2.19, 5.56, 9.37], [10.64, 9.77, 13.91], [0.53, 13.72, 4.74], [5.95, 2.43, 5.94], [4.93, 4.36, 3.89], [12.08, 4.49, 5.23], [1.68, 5.65, 12.84], [0.34, 4.67, 6.61], [13.97, 14.29, 7.99], [13.69, 11.12, 6.65], [4.52, 1.96, 12.95], [2.99, 13.25, 12.67], [2.11, 9.72, 2.33], [11.34, 3.44, 1.98], [7.93, 13.86, 5.49], [2.5, 12.48, 7.29], [13.43, 5.05, 14.0], [10.2, 6.4, 0.29], [8.66, 8.39, 12.35], [3.35, 3.38, 7.94], [3.6, 7.5, 3.54], [7.57, 14.25, 11.57], [6.54, 2.95, 1.26], [5.28, 11.62, 11.94], [0.84, 11.96, 0.94], [8.88, 1.55, 0.3]], "S": [[4.15, 5.46, 8.29], [4.62, 4.16, 12.41], [3.56, 5.1, 13.9], [10.56, 6.1, 5.4], [11.44, 5.37, 13.09], [2.47, 1.06, 12.67], [2.11, 6.98, 11.08], [4.75, 2.13, 4.06], [7.21, 12.1, 10.97], [7.97, 1.63, 2.35], [6.14, 4.96, 2.11], [2.95, 5.37, 3.71], [7.76, 3.24, 13.76], [3.65, 8.34, 1.46], [8.31, 12.85, 7.51], [2.04, 8.84, 4.38], [1.97, 3.36, 9.72], [4.86, 12.78, 13.81], [8.44, 13.97, 13.62], [0.73, 0.42, 2.77], [5.58, 7.71, 4.64], [13.44, 4.07, 1.62], [13.83, 13.65, 1.59], [12.73, 3.73, 7.23], [2.69, 11.88, 2.18], [7.67, 8.37, 10.37], [9.83, 5.08, 2.05], [10.84, 8.69, 11.93], [1.71, 14.01, 8.72], [11.39, 2.69, 4.06], [11.11, 8.26, 1.17], [0.12, 9.89, 1.33], [6.0, 13.42, 4.6], [8.21, 6.63, 13.67], [0.25, 3.98, 12.42], [5.05, 8.53, 6.43], [1.35, 10.57, 7.44], [0.68, 6.39, 7.97], [11.09, 1.75, 0.53], [13.74, 0.83, 5.97], [13.78, 11.8, 4.51], [2.65, 13.45, 5.31], [5.84, 1.29, 11.26], [8.43, 10.13, 13.73], [5.1, 9.52, 12.71], [8.03, 1.69, 6.04], [4.86, 1.77, 7.79], [0.42, 6.83, 14.24], [2.0, 3.23, 6.18], [12.43, 9.28, 6.49], [3.57, 12.34, 10.72], [1.18, 12.04, 13.09], [4.62, 11.93, 7.76], [12.93, 1.21, 9.49], [6.11, 4.66, 5.77], [4.73, 1.72, 0.79], [14.03, 5.42, 4.62], [12.61, 12.49, 8.02]], "Te": [[9.3, 5.24, 7.28], [5.37, 11.06, 5.59], [10.1, 13.1, 4.24], [8.87, 12.14, 2.05], [5.33, 7.96, 10.91], [10.74, 9.5, 8.18], [9.13, 9.17, 4.86], [13.62, 14.3, 11.43], [9.34, 0.51, 9.8], [10.68, 6.08, 9.52], [11.83, 12.03, 13.95], [10.24, 2.52, 11.38], [8.66, 4.61, 10.56], [7.37, 9.93, 3.02], [8.12, 10.46, 7.17], [12.25, 11.9, 11.16]]}}, "density": {"method": "The volume that VASP's r²SCAN+rVV10 gave after the learned potential's quench.", "known_error": "It was about 4% under the measured density in 32 chalcogenide glasses and films.", "g_per_cm3": 3.25}, "thermal_conductivity": {"method": "Calculated by the harmonic theory of Allen and Feldman, in r²SCAN+rVV10 without spin, by our plane-wave PAW DFT code. That relaxed the cell's atoms again at its volume, to 0.003 eV/Å, and found its force constants by perturbation theory, at 300 eV and Γ. They were interpolated to 4×4×4 wavevectors, with the long-ranged forces of the Born charges. A mode's diffusivity sums its couplings to the others by the heat flux, and we gave that sum's delta function a Gaussian's standard deviation of 0.56 meV, which is four spacings of the lower half of the modes. The modes have Bose–Einstein statistics, and the structure is frozen at every temperature. Anharmonicity, the long free paths of sound waves, any electrons' heat and a film's interfaces are left out.", "known_error": "It usually reads low, and it failed its check on changes. For about 35 chalcogenide glasses and films at room temperature, it gave a median of about 0.75 of the measured value, and 0.6 to 1.15 for eight in ten. Most bulk selenides read about 0.7, as did Ge₂Sb₂Te₅, the best-measured film, while one laboratory's films and two Te-rich glasses mostly read high. It followed the changes among bulk Ge–Ga–Se glasses, but among like tellurides it did worse than assuming none. Other temperatures are unchecked, and many such glasses soften or crystallise below 600 K.", "at_300_k_w_per_m_k": 0.155, "along_x_y_and_z_at_300_k_w_per_m_k": [0.164, 0.141, 0.161], "by_temperature_w_per_m_k": {"100 K": 0.129, "150 K": 0.142, "200 K": 0.149, "250 K": 0.153, "300 K": 0.155, "400 K": 0.158, "500 K": 0.16, "600 K": 0.16}}, "dielectric_response": {"method": "Perturbation theory in r²SCAN+rVV10 by our DFT code, on one shifted k-point, with the ions' part from the harmonic modes at Γ. One soft mode can dominate that part in a cell.", "known_error": "These weren't checked against measurements, and defect levels in a quenched cell's gap can inflate them. In 99 chalcogenide cells the electronic constant was a median 6% above that of a method in VASP, and the static one 9%.", "electronic_dielectric_constant": 5.59, "static_dielectric_constant": 7.67, "mean_born_charges_e": {"Ge": 2.57, "S": -1.28, "Te": 0.48}}, "run_times": ["r²SCAN+rVV10 relaxation, perturbation theory with a field and Allen–Feldman sums in our DFT code (100 atoms): 744 s on 16 vCPUs (AMD EPYC)."]}